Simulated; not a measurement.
{"formula": "NaTlCuCl6", "space_group": "C2", "property": "magnetic ground state among collinear orders", "method": {"name": "r²SCAN+U+rVV10 (U = 3 eV on Cu)", "program": "dft", "known_error": "It can choose the wrong order, or give one to a crystal that really has none, and on three antiferromagnets of divalent Cu in our tests, r²SCAN with a U made the strongest coupling 1.3 to 1.9 times the measured one. Its competing phases and elements may have used any of our builds. Put on one zero, their energies agreed within 0.13 meV per atom in nine of ten, but about one magnetic run in fifty ended in another state."}, "notes": ["The moments are spins alone, and a site's is that within a sphere whose radius is about 0.4 of its atom's shortest bond.", "A label such as Cl2 counts that element's sites, in the structure's order.", "The values with spin–orbit coupling rest on a further run, with no atom moved and the spins started along c. All the others leave it out.", "In our tests on five chlorides and bromides, the gap in r²SCAN with a U was up to 1.5 eV too narrow.", "Where Cu is beyond divalent, the gap and the moments can be false: r²SCAN with a U gave both to LaCuO₃, whose films are paramagnetic metals (Wang et al., arXiv:2504.07369, 2025).", "With a U, an order of the d orbitals can distort a crystal far more than it really does."], "caution": "Some of these results are doubtful; see the notes after them.", "values": {"magnetic_order": "antiferromagnetic", "kind_of_order_is_decided_in_this_method": true, "net_moment_μB_per_formula_unit": 0.0, "site_moments_μB": {"Cu": [0.61, -0.61], "Cl2": [0.08, -0.08], "Cl1": [0.07, -0.07]}, "with_spin_orbit": {"sizes_of_spin_moments_μB": {"Cu": 0.61}}, "without_it_on_the_same_k_points": {"sizes_of_spin_moments_μB": {"Cu": 0.61}}, "list_of_orders": [{"order": "the ground state's order (spins opposed in none of the Cu–Cu pairs at 6.08 Å and all at 6.31 Å)", "energy_meV_per_magnetic_atom": -0.8}, {"order": "spins opposed in all of the Cu–Cu pairs at 6.08 Å and none at 6.31 Å", "energy_meV_per_magnetic_atom": -0.8}, {"order": "spins opposed in none of the Cu–Cu pairs at 6.08 Å and half at 6.31 Å", "energy_meV_per_magnetic_atom": -0.6}, {"order": "spins opposed in all of the Cu–Cu pairs at 6.08 Å and half at 6.31 Å", "energy_meV_per_magnetic_atom": -0.6}, {"order": "parallel spins", "energy_meV_per_magnetic_atom": 0}]}, "structure": {"cell": {"a": 6.716, "b": 10.689, "c": 6.081, "beta": 93.78}, "sites": [["Na", "2a", 0, 0, 0], ["Tl", "2b", 0, 0.6706, 0.5], ["Cu", "2b", 0, 0.3245, 0.5], ["Cl", "4c", 0.1363, 0.4793, 0.7334], ["Cl", "4c", 0.1641, 0.1742, 0.7172], ["Cl", "4c", 0.1833, 0.8196, 0.759]], "relaxed_in": "r²SCAN+U+rVV10 (U = 3 eV on Cu)", "starting_structure": "a calculated one from the Alexandria database"}, "ground_state": {"method": "r²SCAN+U+rVV10", "program": "dft", "energy_above_hull_meV_per_atom": 16}, "notes_on_the_results": {"notes": ["By their coarse meshes of k-points, the list's energies can be several meV off.", "The lowest orders that were compared lie within 1 meV per magnetic atom of each other, so in this method the crystal would order only below about 10 K, if at all, unless other pairs of spins couple more strongly.", "The crystal's relaxation began in space group P312 with 9 atoms in the primitive cell, and didn't keep that symmetry.", "Spins are parallel out to 6.08 Å, and opposed in all of the Cu–Cu pairs at 6.31 Å and in none at 6.72 Å. The spins form alternating (010) layers, 5.3 Å apart. With its spins parallel, the net moment is 1.00 μB per formula unit, which counts the spin outside the spheres too.", "This is the lowest state found from seven collinear starts. The list's distances and energies, per Cu, are from rougher runs with fewer k-points, on the structure relaxed from parallel spins. With the full k-points, and relaxed only where that promised a gain, this state lies 0.8 meV per Cu below parallel spins. Relaxing this order promised next to no gain, so its structure is the one to which the parallel start relaxed. The list leaves out further states, from 0.0 up.", "The electrons with a U may settle in several states, and this is the lowest that a search found in this cell. The orbitals with a U have less symmetry than the starting structure, and the atoms were free to follow. A run that starts from free atoms' orbitals, with high parallel spins, ends instead in a metal. That lies 25 meV per atom above the lowest state that a search of the orbitals finds, with both on a starting guess that a learned potential had relaxed and DFT hadn't."]}}